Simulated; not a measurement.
{"step": "IrO(CH2CHCHCH2)* → IrO* + CH2CHCHCH2*", "face": "Ir(100)", "about": "Part of a network of reactions for the thermal atomic layer deposition of Ir on itself. The slab was cut from the crystal at rev-vdW-DF2's lattice (a = 3.859 Å), and is 7.7 Å thick, with its lowest 60% of atoms held. In rev-vdW-DF2 its surface energy is 22% above that of the lowest face that was tried, (111). In rev-vdW-DF2's tests of this slab with Cl, CO and an adatom, a finer k-mesh than the energies' moved an energy of adsorption by up to 0.009 eV (0.5%), a wider cell (where the site was the same) by 0.02 eV (0.9%), and more held layers by 0.06 eV (3.3%), where the percentages are of those energies' mean size. This face is as it was cut. A real clean Ir(100) takes on a denser, nearly hexagonal top layer, which many adsorbates undo, and which wasn't calculated.", "method": "Plane-wave PAW DFT in our DFT code. rev-vdW-DF2 made the structures and vibrations, from starts that learned potentials proposed, and r²SCAN+rVV10, optB88-vdW and RPBE are single points on those structures. optB88-vdW is close kin to rev-vdW-DF2, so their agreement shows little, and RPBE has no dispersion, so it binds large fragments too weakly. A star marks what is adsorbed. Each fragment is alone in its cell on a clean face, where a film that grows is crowded and rough. Energies are electronic, with no zero-point energy unless they say so. The slab is Ir80, with its lowest 48 atoms held, in a cell of 1.19 nm² by 25 Å, with a dipole correction. Its k-mesh is 2×2 shifted for structures and 3×3 shifted for energies, which are extrapolated from a Gaussian smearing of 0.2 eV. Each energy had a search for lower electronic states. rev-vdW-DF2's also tested for a magnet, and the other methods have spin only where it found one. Wavenumbers are with the slab held still, so by the reduced mass the stretch of a bond to one of its atoms is too low, by up to about half where that atom is much the lighter. Reactants and products are each at their lowest found, and apart, from runs that aren't among those timed here. Atoms count as bonded within 1.22 times the sum of their covalent radii plus 0.1 Å, and hollows of different stacking aren't told apart.", "search": "The learned potential PET-MAD began 32 scans, and refined the lowest, which it also tried at 24 other places. Another learned potential climbed from 32 copies of the lowest tops. DFT tried 1 of the lowest paths, and a lower one may exist. Moves between sites and conformers are taken to be faster than the step. One calculator jumped between all these structures, which is the likely cause of any warning on its trajectory's energy.", "known_errors": ["Against 15 barriers of small molecules on Ru, Rh, Ir and NiAl, derived from measurements (three are those of functionals that match molecular beams, one of them RPBE), the mean absolute error was 0.41 eV (46% of the mean size) in rev-vdW-DF2, 0.50 (55%) in r²SCAN+rVV10, 0.35 (39%) in optB88-vdW and 0.16 (18%) in RPBE. On average rev-vdW-DF2 put the 7 from the gas 0.56 eV (77%) too low, the 5 splittings on the surface 0.29 eV (31%) too low and the 3 recombinations 0.28 eV (22%) too high. In rev-vdW-DF2, 29 differences between them of over 0.2 eV (0.87 on average) were 58% off, and 86% had the right sign. So rev-vdW-DF2 missed our pass mark (0.2 eV and 25%, with differences under 50% off and 85% right in sign). RPBE met it. Trends between faces are barely tested. No measured case had a halogen, a precursor or a large ligand, or was on Mo or a silicide.", "In all 26 whole reactions that were checked against tabulated enthalpies (of metal halides, carbonyls and RuO₄), all four methods put the way from the gaseous precursor to the film too far uphill, by a mean 1.6 to 1.9 eV a molecule (47% to 57% of the mean size). Their spread doesn't show this error, and how it's shared among the steps is unknown.", "A random 162 steps were searched again on PET-MAD alone, about three times as hard and from another seed. In rev-vdW-DF2 its top was over 0.1 eV lower (about 14% of a typical barrier) in 24, and that much higher in 11. Only 10 of the lower ones were converged saddles that lead to the products, and those were at most 0.5 eV lower.", "As a test of the program alone, VASP made r²SCAN+rVV10 single points on the same structures for 1099 steps of smaller fragments without spin. Its barriers differed from our DFT code's by a mean 0.004 eV (0.6% of their mean size), and by at most 0.03."], "outcome": "On the lowest proposed path DFT couldn't converge this step's saddle, so the barrier is only an estimate, which may be too high or too low. The top is no stationary point: DFT relaxed it with its reacting coordinates held where PET-MAD's path was highest, and with springs on any other bond within the adsorbate that was about to part. ", "reaction_energy_eV": {"rev-vdW-DF2": -1.1, "r²SCAN+rVV10": -1.14, "optB88-vdW": -1.11, "RPBE": -1.34, "range": "0.24 eV, 20% of their mean size (0.04 eV without RPBE)", "signs": "agree"}, "in_rev-vdW-DF2": {"apart": {"IrO(CH2CHCHCH2)*": "Ir to 4 Ir; C to 1 Ir (×3); O to 1 Ir", "IrO*": "Ir to 4 Ir", "CH2CHCHCH2*": "C to 1 Ir (×4)"}, "at_the_top": {"bonds_to_the_slab_Å": {"Ir1–Ir(s)": [2.42, 2.45, 2.59, 2.67], "C2–Ir(s)": [2.13], "C5–Ir(s)": [2.17], "C7–Ir(s)": [2.49], "C9–Ir(s)": [2.15], "O12–Ir(s)": [2.07, 2.08]}, "own_bonds_Å": {"C2–C5": 1.5, "C5–C7": 1.44, "C7–C9": 1.45, "Ir1–O12": 2.0}, "bader_charge_e": -0.69, "bader_charges_e": {"Ir1": 0.18, "C2": -0.09, "C5": -0.08, "C7": -0.07, "C9": -0.1, "O12": -0.78}, "work_function_eV": {"clean": 5.81, "with_it": 4.97}, "d_band_centre_of_the_bonded_atoms_when_clean_eV": -2.02, "largest_move_of_a_slab_atom_Å": 0.81, "wavenumbers_cm-1": "74 115 127 128 138 171 274 302 306 337 429 477 497 534 565 717 749 841 856 928 971 1001 1057 1067 1131 1212 1345 1378 1395 1433 2910 2990 2995 3007 3022 3075"}}, "notes_on_the_results": {"doubts": ["The top moves an atom of the slab by 0.81 Å, so it doesn't simply lie on the face as that was cut."]}, "run_times": ["a search for a fragment's poses with the learned potential PET-MAD (92 atoms): 764 s on 16 vCPUs (AMD EPYC).", "a search for a step's saddles with the learned potential PET-MAD (92 atoms): 1,407 s on 16 vCPUs (AMD EPYC).", "rev-vdW-DF2 search for a saddle and its ends in our DFT code, with the learned potential PET-MAD choosing the steps, 2 runs (92 atoms): 953 to 1,025 s each on 16 vCPUs (AMD EPYC, Intel Xeon).", "rev-vdW-DF2 relaxation of a slab in our DFT code (80 atoms): 58 s on 16 vCPUs (Intel Xeon).", "rev-vdW-DF2 single point on a slab in our DFT code, with a search for lower electronic states, 3 runs (80 to 92 atoms): 29 to 800 s each on 16 vCPUs (AMD EPYC, Intel Xeon).", "r²SCAN+rVV10 single point on a slab in our DFT code, with a search for lower electronic states, 2 runs (80 to 92 atoms): 193 to 500 s each on 16 vCPUs (AMD EPYC, Intel Xeon).", "optB88-vdW single point on a slab in our DFT code, with a search for lower electronic states, 2 runs (80 to 92 atoms): 49 to 98 s each on 16 vCPUs (AMD EPYC, Intel Xeon).", "RPBE single point on a slab in our DFT code, with a search for lower electronic states, 2 runs (80 to 92 atoms): 56 to 80 s each on 16 vCPUs (AMD EPYC, Intel Xeon).", "searches for saddles and their ends with a learned potential, and not DFT (92 atoms): 46 s on one shared H100.", "rev-vdW-DF2 force constants of an adsorbate by finite differences in our DFT code, 2 runs (92 atoms): 687 to 1,304 s each on 16 vCPUs (AMD EPYC)."]}